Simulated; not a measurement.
{"formula": "Hf3Pd2Zn", "space_group": "P4mm", "property": "electric field gradients and quadrupole couplings", "method": {"name": "r²SCAN", "program": "our DFT code", "known_error": "In our tests on 74 crystals, none a known magnet or with a U, 83 quadrupole couplings lay typically 10% from the measured ones, but small ones can be far off, and in four salts with nearly degenerate d orbitals Fe's Mössbauer splittings were mostly 1.6 to 3 times too large."}, "notes": ["The gradients are for atoms at rest. Vzz is the tensor's principal value of largest size. A coupling is the size of eQVzz/h, for the isotope's tabulated quadrupole moment Q (Stone, IAEA, INDC(NDS)-0833, 2021). A site's number counts its element's sites in the structure's order.", "Spin–orbit coupling is left out, which can move the gradients at and beside Hf. In our tests it moved some heavy elements' by next to nothing, and Bi's in Bi₂Se₃ by over half.", "The gradients are those of the magnetic state, whose order, uneven filling of the orbitals or slight distortion can give a site a gradient or an asymmetry that the structure's symmetry forbids. Where it makes a site's atoms differ, the largest is given. An NQR line leaves out the hyperfine field of that order, which would split it.", "The remaining notes are on the crystal's structure and ground state.", "r²SCAN can give a metal moments that are too large, or that the real one lacks, and can choose the wrong order."], "caution": "Some of these results are doubtful; see the notes after them.", "values": {"sites": {"Hf1": {"Vzz_1e21_V_per_m2": 2.51, "asymmetry": 0.0, "isotope": "177Hf", "quadrupole_coupling_size_MHz": 204, "highest_NQR_line_MHz": 43.8}, "Hf2": {"Vzz_1e21_V_per_m2": 6.31, "asymmetry": 0.0, "isotope": "177Hf", "quadrupole_coupling_size_MHz": 514, "highest_NQR_line_MHz": 110}, "Hf3": {"Vzz_1e21_V_per_m2": 10.6, "asymmetry": 0.0, "isotope": "177Hf", "quadrupole_coupling_size_MHz": 865, "highest_NQR_line_MHz": 185}, "Pd1": {"Vzz_1e21_V_per_m2": -3.51, "asymmetry": 0.0, "isotope": "105Pd", "quadrupole_coupling_size_MHz": 56.0, "highest_NQR_line_MHz": 16.8}, "Pd2": {"Vzz_1e21_V_per_m2": -4.43, "asymmetry": 0.0, "isotope": "105Pd", "quadrupole_coupling_size_MHz": 70.7, "highest_NQR_line_MHz": 21.2}, "Zn": {"Vzz_1e21_V_per_m2": 0.16, "asymmetry": 0.0, "Vzz_axis": "along c (towards a neighbouring Hf)", "isotope": "67Zn", "quadrupole_coupling_size_MHz": 0.473, "highest_NQR_line_MHz": 0.142}}}, "structure": {"cell": {"a": 3.275, "c": 10.049}, "sites": [["Hf", "1a", 0, 0, 0], ["Hf", "1a", 0, 0, 0.3414], ["Hf", "1b", 0.5, 0.5, 0.5408], ["Pd", "1a", 0, 0, 0.7038], ["Pd", "1b", 0.5, 0.5, 0.167], ["Zn", "1b", 0.5, 0.5, 0.8364]], "relaxed_in": "r²SCAN", "starting_structure": "a calculated one from the Open Quantum Materials Database"}, "ground_state": {"method": "r²SCAN", "program": "our DFT code", "energy_above_hull_meV_per_atom": 43, "magnetic_order": "ferromagnetic", "kind_of_order_is_decided_in_this_method": false}, "notes_on_the_results": {"notes": ["The gradient at Pd1 and Pd2 is what is left of large parts that cancel. In our repeats of gradients over 0.3 × 10²¹ V/m² that passed our other checks, our DFT code's and VASP's sizes differed by over a quarter at 3 of 36 sites of Pd and 12 of 55 of Pt.", "At Hf1, Hf2, Hf3, Pd1 and Pd2, a coarser mesh of k-points may change the gradient by up to a quarter, or by 0.04 × 10²¹ V/m² where it is small.", "The remaining notes are on the crystal's structure and ground state.", "The magnetic order is undecided, since the lowest states are too close to rank with confidence."]}, "run_times": {"this_property": ["Our DFT code, r²SCAN single point with electric field gradients, 2 runs (6 atoms, spin-polarised): 78 s (1,800 k-points) and 1.9 min (3,600 k-points) on 16 vCPUs (AMD EPYC)."]}}